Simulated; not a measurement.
{"formula": "Ca3Al3TaSi2O14", "space_group": "P321", "property": "electric field gradients and quadrupole couplings", "method": {"name": "r²SCAN", "program": "dft", "known_error": "In our tests on 74 crystals, 83 quadrupole couplings of various elements lay typically 10% from the measured ones, and within 25% four times in five, though small ones can be far off."}, "notes": ["The gradients are for atoms at rest. Vzz is the tensor's principal value of largest size. A coupling is the size of eQVzz/h, for the isotope's tabulated quadrupole moment Q (Stone, IAEA, INDC(NDS)-0833, 2021). A site's number counts its element's sites in the structure's order.", "Spin–orbit coupling is left out, which can move the gradients at and beside Ta. In our tests it moved some heavy elements' by next to nothing, and Bi's in Bi₂Se₃ by over half.", "The remaining notes are on the crystal's structure and ground state.", "In a wide-gap oxide of Ti, V, Nb, Ta, Mo or W, the gap in r²SCAN is typically 0 to 15% below the measured edge of absorption, by our tests."], "structure": {"cell": {"a": 8.02, "c": 4.909}, "sites": [["Ca", "3e", 0.4231, 0, 0], ["Al", "3f", 0.7428, 0, 0.5], ["Ta", "1a", 0, 0, 0], ["Si", "2d", "1/3", "2/3", 0.456], ["O", "2d", "1/3", "2/3", 0.7816], ["O", "6g", 0.0918, 0.227, 0.7586], ["O", "6g", 0.1551, 0.6833, 0.3199]], "relaxed_in": "r²SCAN", "starting_structure": "a calculated one from the Materials Cloud three-dimensional crystals database, as copied in the data set Massive Atomic Diversity"}, "values": {"sites": {"Ca": {"Vzz_1e21_V_per_m2": -1.61, "asymmetry": 0.51, "isotope": "43Ca", "quadrupole_coupling_size_MHz": 1.58, "highest_NQR_line_MHz": 0.33}, "Al": {"Vzz_1e21_V_per_m2": -1.91, "asymmetry": 0.01, "Vzz_axis": "at 26° to its shortest bond (to O)", "isotope": "27Al", "quadrupole_coupling_size_MHz": 6.77, "highest_NQR_line_MHz": 2.03}, "Ta": {"Vzz_1e21_V_per_m2": -13.2, "asymmetry": 0.0, "isotope": "181Ta", "quadrupole_coupling_size_MHz": 1012, "highest_NQR_line_MHz": 217}, "Si": {"Vzz_1e21_V_per_m2": -2.65, "asymmetry": 0.0}, "O1": {"Vzz_1e21_V_per_m2": 3.46, "asymmetry": 0.0, "isotope": "17O", "quadrupole_coupling_size_MHz": 2.14, "highest_NQR_line_MHz": 0.643}, "O2": {"Vzz_1e21_V_per_m2": 2.34, "asymmetry": 0.35, "isotope": "17O", "quadrupole_coupling_size_MHz": 1.45, "highest_NQR_line_MHz": 0.425}, "O3": {"Vzz_1e21_V_per_m2": 4.71, "asymmetry": 0.33, "isotope": "17O", "quadrupole_coupling_size_MHz": 2.92, "highest_NQR_line_MHz": 0.856}}}, "ground_state": {"method": "r²SCAN", "program": "dft", "energy_above_hull_meV_per_atom": 13, "magnetic_order": "none"}, "notes_on_the_results": {"notes": ["By Löwdin's projections, Al's p orbital along the axis of Vzz holds 0.42 electrons, and the two across it 0.40 each on average. These counts move charge from anions to cations, so they compare only between sites with like neighbours, and to about 0.03 electron. So small an imbalance says little about the gradient."]}, "run_times": {"this_property": ["r²SCAN single point with electric field gradients (23 atoms, 180 k-points): 12 s on 4 vCPUs (AMD EPYC).", "r²SCAN single point (23 atoms, 180 k-points): 17 s on 4 vCPUs (AMD EPYC).", "Together these used 1.9 vCPU-minutes."]}}